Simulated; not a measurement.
{"formula": "AlF3", "space_group": "Cmcm", "property": "elastic stiffness", "method": {"name": "r²SCAN, from the stresses under strains of about 1% with the atoms relaxed, at 0 K", "program": "dft", "known_error": "In our tests of r²SCAN on semiconductors and insulators without moments, the bulk modulus was typically 6% from the measured one (167 crystals), and the shear modulus 4%, mostly too high (57)."}, "notes": ["The constants are the independent ones, in Voigt's notation, with x along a and y in the plane of a and b.", "The first three moduli are a polycrystal's, as Hill's means of Reuss's and Voigt's bounds, and they give the sound speeds and the Debye temperature. The hydrostatic bulk modulus is a single crystal's, in the limit of zero pressure. The minimum conductivity is Cahill's estimate of what vibrations alone would carry in the same solid fully disordered, at high temperature, and isn't the crystal's.", "An elastically stable crystal can still have unstable vibrations.", "The remaining notes are on the crystal's structure and ground state.", "A real form can lie above another if it is made at high pressure or temperature. DFT can also misrank two forms, as r²SCAN puts rutile above anatase, and hcp Co above bcc.", "The gap of a halide in r²SCAN is typically 25 to 35% too narrow, by our tests."], "structure": {"cell": {"a": 6.927, "b": 11.936, "c": 7.083}, "sites": [["Al", "4a", 0, 0, 0], ["Al", "8d", 0.25, 0.25, 0], ["F", "4c", 0, 0.0274, 0.25], ["F", "8f", 0, 0.2861, 0.0355], ["F", "8g", 0.2223, 0.7269, 0.25], ["F", "16h", 0.1841, 0.1051, 0.5313]], "relaxed_in": "r²SCAN", "starting_structure": "a measured one from the Crystallography Open Database"}, "values": {"bulk_modulus_GPa": 50.2, "shear_modulus_GPa": 67.3, "young_modulus_GPa": 140, "poisson_ratio": 0.04, "elastically_stable": true, "elastic_constants_GPa": {"C11": 192, "C12": 44.4, "C13": -23.2, "C22": 166, "C23": -44.5, "C33": 159, "C44": 49.6, "C55": 49.0, "C66": 75.6}, "density_g_per_cm3": 2.86, "hydrostatic_bulk_modulus_GPa": 48.2, "bulk_modulus_bounds_GPa": [48.2, 52.3], "shear_modulus_bounds_GPa": [63.8, 70.9], "universal_anisotropy_index": 0.65, "bulk_over_shear_modulus": 0.75, "young_moduli_along_x_y_z_GPa": [179, 146, 147], "linear_compressibilities_along_x_y_z_per_TPa": [4.64, 7.16, 8.95], "longitudinal_sound_speed_km_per_s": 7.0, "transverse_sound_speed_km_per_s": 4.85, "mean_sound_speed_km_per_s": 5.28, "debye_temperature_K": 683, "minimum_lattice_thermal_conductivity_W_per_m_K": 1.8}, "measured": ["Measured on AlF3 (R-3c): bulk modulus 53.06 GPa (powder, 295 K, diamond-anvil X-ray diffraction).", "Measured on AlF3 (trigonal, R-3c): density 3.1 g/cm³."], "ground_state": {"method": "r²SCAN", "program": "dft", "energy_above_hull_meV_per_atom": 8, "magnetic_order": "none"}, "notes_on_the_results": {"notes": ["The remaining notes are on the crystal's structure and ground state.", "The crystal lies 8 meV per atom above another structure of this formula, a measured one (COD 1000467) in space group R-3c."]}, "run_times": {"this_property": ["r²SCAN relaxation in a fixed cell for the elastic constants, 7 runs (24 atoms, 60 k-points): from 7 s (1 step) to 35 s (5 steps) on 16 vCPUs (AMD EPYC), summing to 1.9 min."]}}